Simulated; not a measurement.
{"series": "Cl adatoms on faces of Ir", "what_changes": "the face", "about": "These values are gathered from the members' own records, and the series may have further members that aren't given here. A pair of members is compared in the methods that have both. The methods disagree on it if two put it in opposite orders, each by more than any stated margin, and it's otherwise too close to tell if one is within that margin. Signs are counted likewise. A percentage is null where the mean size is within the margin. Agreement between methods doesn't show that they're right.", "quantities": [{"quantity": "barrier for hopping, in the easiest direction, in eV", "methods_and_checks": ["Plane-wave PAW in the DFT code. Sites and paths were searched on a learned potential that was corrected to each member's first method, and were converged in every semilocal one, while any hybrid's values are single points. A barrier for hopping is the highest saddle on the lowest route that was found from the adatom's lowest site to a copy of it, less that site's energy. On flat faces, mostly of metals, r²SCAN+rVV10's barriers have a median error of 26% against 87 measurements, which misses our mark of 20%."], "members": [{"member": "Ir(100)", "r²SCAN+rVV10": 0.182, "PBEsol": 0.157, "RPBE": 0.266}, {"member": "Ir(110)", "note": "Its own record lists a doubt.", "PBEsol": 0.383, "r²SCAN+rVV10": 0.303, "RPBE": 0.201}, {"member": "Ir(111)", "r²SCAN+rVV10": 0.152, "PBEsol": 0.157, "RPBE": 0.126}], "agreement": {"margin": 0.02, "all methods": {"on_each_member's_sign": {"agree": 3, "disagree": 0}, "on_each_pair's_order": {"agree": 1, "disagree": 1, "too_close_to_tell": 1}}, "PBEsol against r²SCAN+rVV10": {"on_each_member's_sign": {"agree": 3, "disagree": 0}, "on_each_pair's_order": {"agree": 2, "disagree": 0, "too_close_to_tell": 1}, "mean_difference": 0.02, "mean_absolute_difference_as_percent_of_the_mean_size": 17.3, "mean_absolute_difference_in_changes_between_members_as_percent_of_their_mean_size": 69.5}, "RPBE against r²SCAN+rVV10": {"on_each_member's_sign": {"agree": 3, "disagree": 0}, "on_each_pair's_order": {"agree": 2, "disagree": 1}, "mean_difference": -0.0147, "mean_absolute_difference_as_percent_of_the_mean_size": 33.3, "mean_absolute_difference_in_changes_between_members_as_percent_of_their_mean_size": 123.2}}}, {"quantity": "adsorption energy, in eV", "methods_and_checks": ["Plane-wave PAW in the DFT code. Sites and paths were searched on a learned potential that was corrected to each member's first method, and were converged in every semilocal one, while any hybrid's values are single points. An adsorption energy is from the clean slab and the free atom, and is negative where the atom binds. Against 26 measured adsorption energies of metal atoms, nearly all on metals, r²SCAN+rVV10's median error is 26% (0.53 eV; always guessing the measured median gives 15%), and it binds too strongly in 21. That misses our mark of 10%."], "members": [{"member": "Ir(100)", "r²SCAN+rVV10": -3.668, "PBEsol": -3.74, "RPBE": -2.974}, {"member": "Ir(110)", "note": "Its own record lists a doubt.", "PBEsol": -3.884, "r²SCAN+rVV10": -3.765, "RPBE": -3.13}, {"member": "Ir(111)", "r²SCAN+rVV10": -3.189, "PBEsol": -3.317, "RPBE": -2.505}], "agreement": {"margin": 0.02, "all methods": {"on_each_member's_sign": {"agree": 3, "disagree": 0}, "on_each_pair's_order": {"agree": 3, "disagree": 0}}, "PBEsol against r²SCAN+rVV10": {"on_each_member's_sign": {"agree": 3, "disagree": 0}, "on_each_pair's_order": {"agree": 3, "disagree": 0}, "mean_difference": -0.106, "mean_absolute_difference_as_percent_of_the_mean_size": 3.0, "mean_absolute_difference_in_changes_between_members_as_percent_of_their_mean_size": 9.7}, "RPBE against r²SCAN+rVV10": {"on_each_member's_sign": {"agree": 3, "disagree": 0}, "on_each_pair's_order": {"agree": 3, "disagree": 0}, "mean_difference": 0.671, "mean_absolute_difference_as_percent_of_the_mean_size": 19.0, "mean_absolute_difference_in_changes_between_members_as_percent_of_their_mean_size": 10.2}}}]}